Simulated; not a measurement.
{"formula": "SrAg6In6", "space_group": "Immm", "property": "electric field gradients and quadrupole couplings", "method": {"name": "r²SCAN", "program": "dft", "known_error": "In our tests on 74 crystals, 83 quadrupole couplings of various elements lay typically 10% from the measured ones, and within 25% four times in five, though small ones can be far off."}, "notes": ["The gradients are for atoms at rest. Vzz is the tensor's principal value of largest size. A coupling is the size of eQVzz/h, for the isotope's tabulated quadrupole moment Q (Stone, IAEA, INDC(NDS)-0833, 2021). A site's number counts its element's sites in the structure's order.", "Spin–orbit coupling is left out, which can move the gradients at and beside In. In our tests it moved some heavy elements' by next to nothing, and Bi's in Bi₂Se₃ by over half."], "caution": "Some of these results are doubtful; see the notes after them.", "values": {"sites": {"Sr": {"Vzz_1e21_V_per_m2": -1.18, "asymmetry": 0.19, "isotope": "87Sr", "quadrupole_coupling_size_MHz": 8.69, "highest_NQR_line_MHz": 1.44}, "Ag1": {"Vzz_1e21_V_per_m2": -3.05, "asymmetry": 0.79}, "Ag2": {"Vzz_1e21_V_per_m2": -2.6, "asymmetry": 0.25}, "In1": {"Vzz_1e21_V_per_m2": -9.79, "asymmetry": 0.47, "Vzz_axis": "along b (towards a neighbouring In)", "isotope": "115In", "quadrupole_coupling_size_MHz": 183, "highest_NQR_line_MHz": 29.9}, "In2": {"Vzz_1e21_V_per_m2": 8.8, "asymmetry": 0.16, "Vzz_axis": "along a", "isotope": "115In", "quadrupole_coupling_size_MHz": 164, "highest_NQR_line_MHz": 27.3}, "In3": {"Vzz_1e21_V_per_m2": 9.48, "asymmetry": 0.82, "Vzz_axis": "along c", "isotope": "115In", "quadrupole_coupling_size_MHz": 177, "highest_NQR_line_MHz": 27.8}}}, "structure": {"cell": {"a": 5.779, "b": 9.762, "c": 9.898}, "sites": [["Sr", "2a", 0, 0, 0], ["Ag", "4h", 0, 0.2699, 0.5], ["Ag", "8k", 0.25, 0.25, 0.25], ["In", "4g", 0, 0.3478, 0], ["In", "4i", 0, 0, 0.3485], ["In", "4j", 0.5, 0, 0.1961]], "relaxed_in": "r²SCAN", "starting_structure": "a calculated one from the Alexandria database"}, "ground_state": {"method": "r²SCAN", "program": "dft", "energy_above_hull_meV_per_atom": 0, "magnetic_order": "none"}, "notes_on_the_results": {"notes": ["At In2, a coarser mesh of k-points changes the gradient by 6%.", "By Löwdin's projections, In1's p orbital along the axis of Vzz holds 0.83 electrons, and the two across it 0.72 each on average; In2's p orbital along the axis of Vzz holds 0.60 electrons, and the two across it 0.82 each on average; In3's p orbital along the axis of Vzz holds 0.67 electrons, and the two across it 0.85 each on average. These counts move charge from anions to cations, so they compare only between sites with like neighbours, and to about 0.03 electron. In our tests such counts followed large changes of a gradient, but not always those of about 10%.", "At Sr, Ag1 and Ag2, a coarser mesh of k-points may change the gradient by up to a quarter, or by 0.04 × 10²¹ V/m² where it is small.", "Where the asymmetry is near 1, Vzz's sign and axis say little."]}, "run_times": {"this_property": ["r²SCAN single point with electric field gradients, 2 runs (13 atoms): 12 s (320 k-points) and 21 s (768 k-points) on 16 vCPUs (AMD EPYC).", "r²SCAN single point (13 atoms, 320 k-points): 17 s on 16 vCPUs (AMD EPYC).", "Together these used 13 vCPU-minutes."]}}